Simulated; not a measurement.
{"formula": "TlTe2S4", "space_group": "C2", "property": "orbital make-up of the electronic states", "method": {"name": "r²SCAN+rVV10, with Löwdin's projections of the states", "program": "our DFT code", "known_error": "In our tests on 61 crystals, our DFT code and VASP agreed within 0.05 eV on a centre and 1 point on a share nine times in ten, but another choice of orbitals often changes a share by 10 to 60% of itself, and typically moves a centre by 0.1 eV, or by 0.3 for an early metal's d and 0.7 for a metal's p."}, "notes": ["Our DFT code projects the states on free atoms' orbitals, made orthogonal by Löwdin's method, and our own script averages over energy, so counts and shares are approximate.", "A shell's centre is the mean energy of the middle 80% of its filled states, over all its element's atoms, and its marks are the means around their 10% and 90% points. Its count includes its share of the bonds, so a formally empty shell has one too.", "Energies are from the valence-band top, and states are counted down to −17 eV. A shell may have gaps between its marks, so its centre is a mean and needn't be a level. Weight in a distant band can pull a mark far out, and the centre too.", "The shares of the highest filled and the lowest empty state are means over any states that are degenerate with them. Those within 0.3 eV can differ, since a flatter band nearby can outweigh that state.", "The rest of the states lies in shells that aren't named, such as most elements' outer s, or in no orbital, as between the atoms.", "These states are calculated without spin–orbit coupling, which would split Te 5p and Tl 6p.", "The remaining notes are on the crystal's structure and ground state.", "Without spin–orbit coupling, a narrow gap in r²SCAN+rVV10 of a compound of Sb, Te, Hg or Tl can be too wide as well as too narrow."], "structure": {"cell": {"a": 11.011, "b": 10.92, "c": 7.884, "beta": 121.15}, "sites": [["Tl", "2a", 0, 0, 0], ["Tl", "2b", 0, 0.0948, 0.5], ["Te", "4c", 0.0098, 0.4784, 0.744], ["Te", "4c", 0.1912, 0.792, 0.755], ["S", "4c", 0.0372, 0.7934, 0.2998], ["S", "4c", 0.0109, 0.2688, 0.2342], ["S", "4c", 0.1834, 0.4945, 0.644], ["S", "4c", 0.2317, 0.5001, 0.1327]], "relaxed_in": "r²SCAN+rVV10", "starting_structure": "a calculated one from the Open Quantum Materials Database"}, "values": {"filled_shells": {"Tl 6s": {"electrons_per_atom": 1.9, "centre_eV": -4.26, "lower_mark_eV": -6.2, "upper_mark_eV": -0.8}, "Tl 6p": {"electrons_per_atom": 1.0, "centre_eV": null, "lower_mark_eV": null, "upper_mark_eV": -1.0}, "Te 5s": {"electrons_per_atom": 1.9, "centre_eV": -11.46, "lower_mark_eV": -15.1, "upper_mark_eV": -4.7}, "Te 5p": {"electrons_per_atom": 3.2, "centre_eV": null, "lower_mark_eV": null, "upper_mark_eV": -1.1}, "S 3p": {"electrons_per_atom": 4.5, "centre_eV": -2.52, "lower_mark_eV": -5.9, "upper_mark_eV": -0.8}}, "shares_within_0.3_eV_of_the_valence_band_top_percent": {"S 3p": 53, "Te 5p": 32, "Tl 6s": 7, "Tl 6p": 3, "Te 5s": 2, "the rest": 3}, "shares_within_0.3_eV_of_the_conduction_band_bottom_percent": {"Te 5p": 48, "S 3p": 39, "Tl 6p": 4, "Tl 6s": 1, "Te 5s": 1, "the rest": 7}, "shares_of_the_highest_filled_state_percent": {"S 3p": 57, "Te 5p": 25, "Tl 6s": 9, "Te 5s": 3, "Tl 6p": 3, "the rest": 2}, "shares_of_the_lowest_empty_state_percent": {"Te 5p": 48, "S 3p": 35, "Tl 6p": 7, "Te 5s": 1, "Tl 6s": 1, "the rest": 8}}, "ground_state": {"method": "r²SCAN+rVV10", "program": "our DFT code", "energy_above_hull_meV_per_atom": 70, "magnetic_order": "none"}, "notes_on_the_results": {"notes": ["Part of Tl 6p lies far down, among the s bands, which pull its lower mark down to −13.8 eV, and can pull its centre too, which comes out at −4.86 eV, so neither is given as a value.", "Part of Te 5p lies far down, among the s bands, which pull its lower mark down to −10.8 eV, and can pull its centre too, which comes out at −4.39 eV, so neither is given as a value."]}, "run_times": {"this_property": ["Our DFT code, r²SCAN+rVV10 single point with density of states (14 atoms, 80 k-points, 576-point k-mesh for the density of states): 1.8 min on 16 vCPUs (Intel Xeon)."]}}